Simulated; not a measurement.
{"what": "The passage of one Y atom through monolayer 1T-TiS₂ with two S vacancies, one in each face and as close as they can be.", "series": ["Metals through monolayer 1T-TiS₂ with two S vacancies, one in each face and as close as they can be (the metal changes)", "Y through openings in monolayer 1T-TiS₂ (the opening changes)", "Y through sheets with two chalcogen vacancies, one in each face and as close as they can be (the sheet changes)"], "method": "Plane-wave PAW DFT in our DFT code, with a smooth cutoff about 360 eV, Gaussian smearing of 0.05 eV, a dipole correction and a search for lower electronic states at each minimum and top. Structures, and every value that names no other method, are from r²SCAN+rVV10 on a shifted 2×2 k-mesh, at its own lattice constant. The values of HSE06+rVV10, rev-vdW-DF2, RPBE are single points at those structures, and not their own minima or saddles. HSE06's rVV10 has our DFT code's own fitted damping. RPBE has no dispersion. Each value under energies includes the change that r²SCAN+rVV10 gave on a shifted 4×4 k-mesh. The periodic cell is neutral, with one guest, and the sheet free-standing, with no substrate, metal film or field. Energies are static, with no zero-point or thermal terms, and with collinear spin and no spin–orbit coupling.", "search": "The learned potential PET-MAD-S 1.6 proposed the structures: it dropped the atom on up to ten spots of each face (or of one, where they're alike) and put it at 16 random places in the sheet, all within 3.2 Å of the defect's middle, and relaxed 14 ways through, of which 1 had its minima relaxed in DFT. The minima and tops given here were then relaxed in r²SCAN+rVV10, with every atom free and the cell fixed, the tops by a climbing elastic band. The atom was also dropped into the widest channel in r²SCAN+rVV10 itself. The path is the lowest over all those hops, which may be joined through copies by symmetry. Hops that looked far lower than the highest weren't climbed. No path was tried on which the atom stays behind in place of one of the sheet's, so a lower route may exist. The landings and the path were chosen on the coarser k-mesh. In choosing the deepest minimum, one more within 0.15 eV of the lowest was also compared on the finer one.", "lab_check": "The barriers are unchecked, as we found no measured one for a metal's passage through a known opening. Against related measurements, mostly on supported sheets or bulk crystals, r²SCAN+rVV10 missed two of our marks. Taking a top under the free atom's energy plus 0.3 eV as passable, it gave 4 of 5 reported outcomes (3 of them inferred with DFT's help), but not the only one that was blocked, Au at bilayer silica. For K on graphene it gave a binding 46% (0.46 eV) stronger, and a height just over 7% lower, than those on graphite, against marks of 25% and 7%. It met our marks on 6 bond lengths in graphene's holes (1.2% off on average; 4 are EXAFS fits of N-doped carbon powders) and on adatoms' sites and magnetism (5 of 6 right, but not Co's site).", "known_errors": "The search can miss a lower path or minimum. A second one, with other random starts and twice the effort, moved 5 of 58 random cases' barriers by over 0.1 eV: one down by 0.4 eV (53%), and four up by 8 to 14%. Another learned potential led DFT to a barrier over 0.1 eV lower in 2 of 27 (by 4 to 5%), and to such a deeper minimum in 1 of 28 (by 7% of its binding). Cells about twice as large moved 10 barriers by 0.05 eV on average (1.5% of their mean, but 45% of the smallest), and their binding energies by up to 7%, though the cases that depend most on the k-mesh weren't among them. In 4 cases VASP, on the same structures, differed by up to 0.02 eV in the barrier (at most 8%) and up to 0.13 eV in the binding energy (29% of that one).", "definitions": "A minimum counts if the guest has pulled none of the sheet's atoms from its place and lies within 4.0 Å of the defect's axis, or else only where no other was found. A landing is the lowest such one that an atom dropped from that side relaxed into, which can lie within the sheet, or at which the proposed paths stopped at over 1.9 Å from the middle on that side, if the way from there has the same top. A barrier is the path's top over that landing, so it leaves out the energy to get away again afterwards. The binding energy is the free atom's and the empty sheet's, less that of the deepest minimum that counts, which needn't lie on the path. A height is over the sheet's middle plane, as that lies about the atom. The solid metal is hcp Y.", "empty_sheet": {"cell": "Ti16S30", "unstrained_lattice_constant_A": 3.411, "faces_are_alike": true, "widest_straight_channel_radius_to_the_nuclei_A": 2.22, "cell_moment_muB": {"r²SCAN+rVV10": 4.0, "HSE06+rVV10": 4.0, "rev-vdW-DF2": 3.29, "RPBE": 3.78}, "work_function_of_the_upper_face_eV": 5.61, "about": "This is the lowest form that was found from starts near the plain cut. One whose atoms have hopped to other sites could be lower.", "largest_move_as_the_opening_relaxed_A": 0.51}, "free_atom_moment_muB": {"r²SCAN+rVV10": 1.0, "HSE06+rVV10": 1.0, "rev-vdW-DF2": 1.0, "RPBE": 1.0}, "outcome": "In r²SCAN+rVV10 the cell's moment is 5 μB at the upper landing and 3 at the top, so the barrier assumes that the spin changes freely on the way. In its deepest minimum the guest has opened a bond of the sheet, and pushed one S 1.6 Å from its site. That minimum still counts, as each atom keeps at least half of its bonds.", "energies": {"barrier_from_above_eV": {"r²SCAN+rVV10": 1.0, "HSE06+rVV10": 1.04, "rev-vdW-DF2": 0.85, "RPBE": 1.09}, "top_over_the_free_atom_eV": {"r²SCAN+rVV10": -4.95, "HSE06+rVV10": -5.02, "rev-vdW-DF2": -4.91, "RPBE": -4.12}, "top_over_the_deepest_minimum_eV": {"r²SCAN+rVV10": 1.04, "HSE06+rVV10": 1.04, "rev-vdW-DF2": 0.89, "RPBE": 1.04}, "top_over_the_solid_metal_eV": {"r²SCAN+rVV10": -0.61}, "deepest_minimum_over_an_adatom_on_the_perfect_sheet_eV": {"HSE06+rVV10": 0.11, "rev-vdW-DF2": 0.61, "RPBE": 0.65}, "top_over_an_adatom_on_the_perfect_sheet_eV": {"r²SCAN+rVV10": 1.6, "HSE06+rVV10": 1.16, "rev-vdW-DF2": 1.5, "RPBE": 1.68}}, "rates": {"about": "log₁₀ of the passages a second of an atom at the upper landing, by Arrhenius's law with an assumed, and not calculated, attempt frequency of 10¹³ per second. It leaves out getting away on the far side, and the atom's leaving by easier ways.", "at_100_C": {"r²SCAN+rVV10": -0.5, "HSE06+rVV10": -1.0, "rev-vdW-DF2": 1.5, "RPBE": -1.7, "spread_in_decades": 3.2}, "at_400_C": {"r²SCAN+rVV10": 5.5, "HSE06+rVV10": 5.2, "rev-vdW-DF2": 6.6, "RPBE": 4.8, "spread_in_decades": 1.8}}, "landing_from_above": {"height_A": 1.69, "nearest_neighbours_A": {"S": [2.63, 2.63, 2.68, 2.82, 3.02], "Ti": [3.06, 3.56, 3.57]}, "guest_hirshfeld_moment_muB": 0.01, "guest_bader_charge_e": 1.92, "sheet_bonds_opened": ["S–Ti from 2.51 to 4.02 Å", "S–Ti from 2.48 to 3.26 Å", "S–Ti from 2.38 to 3.18 Å"], "sheet_bonds_made": ["S–Ti from 3.79 to 2.49 Å", "S–Ti from 4.42 to 2.56 Å"], "largest_move_of_a_sheet_atom_A": 1.59, "cell_moment_muB": {"r²SCAN+rVV10": 5.0, "HSE06+rVV10": 5.0, "rev-vdW-DF2": 4.29, "RPBE": 4.84}, "work_function_of_the_upper_face_eV": 4.74}, "deepest_minimum": {"height_A": -1.67, "nearest_neighbours_A": {"S": [2.52, 2.6, 2.69, 2.72], "Ti": [3.41, 3.58, 3.65]}, "guest_hirshfeld_moment_muB": 0.06, "guest_bader_charge_e": 1.96, "sheet_bonds_opened": ["S–Ti from 2.30 to 4.07 Å", "S–Ti from 2.51 to 4.16 Å"], "sheet_bonds_made": ["S–Ti from 3.79 to 2.37 Å", "S–Ti from 4.40 to 2.60 Å"], "largest_move_of_a_sheet_atom_A": 1.59, "cell_moment_muB": {"r²SCAN+rVV10": 5.0, "HSE06+rVV10": 3.0, "rev-vdW-DF2": 2.97, "RPBE": 3.7}, "about_the_moments": "On so coarse a k-mesh a hybrid can give a sheet with little or no gap a false moment.", "work_function_of_the_upper_face_eV": 5.28}, "top_of_the_path": {"height_A": -1.08, "nearest_neighbours_A": {"S": [2.58, 2.65, 2.77, 2.81], "Ti": [3.26, 3.33, 3.44]}, "guest_hirshfeld_moment_muB": 0.01, "guest_bader_charge_e": 1.95, "sheet_bonds_opened": ["S–Ti from 2.30 to 4.21 Å", "S–Ti from 2.51 to 3.25 Å"], "sheet_bonds_made": ["S–Ti from 3.79 to 2.25 Å"], "largest_move_of_a_sheet_atom_A": 1.97, "cell_moment_muB": {"r²SCAN+rVV10": 2.99, "HSE06+rVV10": 3.0, "rev-vdW-DF2": 2.74, "RPBE": 2.95}, "work_function_of_the_upper_face_eV": 5.22, "energy_of_bending_the_sheet_alone_eV": 3.11}, "path": {"about": "From above to below, in r²SCAN+rVV10, without the finer mesh. Energies count from the landing from above, and the images' include the smearing's entropy.", "steps": [{"minimum_eV": 0.0, "height_A": 1.69, "nearest_neighbours_A": {"S": [2.63, 2.63, 2.68, 2.82, 3.02], "Ti": [3.06, 3.56, 3.57]}}, {"hop": "climbed", "top_eV": 0.22, "images_height_A": [1.69, 1.75, 1.79, 1.81, 1.75], "images_eV": [0.0, 0.11, 0.18, 0.22, 0.15], "images_cell_moment_muB": [5.0, 5.0, 5.0, 5.0, 5.0]}, {"minimum_eV": 0.15, "height_A": 1.75, "nearest_neighbours_A": {"S": [2.54, 2.56, 2.69, 2.73], "Ti": [3.06, 3.49]}}, {"hop": "climbed", "top_eV": 0.38, "images_height_A": [1.75, 1.72, 1.69, 1.65, 1.51, 1.23, 0.88, 1.15], "images_eV": [0.15, 0.26, 0.38, 0.26, 0.34, 0.35, 0.18, 0.08], "images_cell_moment_muB": [5.0, 5.0, 3.0, 2.9, 2.9, 3.0, 3.0, 3.0], "its_dips_relaxed": [{"minimum_eV": 0.14, "height_A": 1.87, "nearest_neighbours_A": {"S": [2.54, 2.6, 2.66, 2.67], "Ti": [3.26, 3.51]}}]}, {"minimum_eV": 0.08, "height_A": 1.15, "nearest_neighbours_A": {"S": [2.62, 2.69, 2.7, 2.74, 2.96, 3.08], "Ti": [3.09, 3.57, 3.63]}}, {"hop": "climbed", "top_eV": 0.43, "images_height_A": [1.15, 1.42, 1.39, 1.45, 1.47], "images_eV": [0.08, 0.17, 0.43, 0.08, -0.06], "images_cell_moment_muB": [3.0, 3.0, 3.0, 1.0, 1.0]}, {"minimum_eV": -0.07, "height_A": 1.47, "nearest_neighbours_A": {"S": [2.6, 2.68, 2.73, 2.73, 2.75], "Ti": [3.24, 3.25, 3.51]}}, {"hop": "climbed", "top_eV": 0.66, "images_height_A": [1.47, 0.82, 0.68, 0.42, 0.08], "images_eV": [-0.06, 0.2, 0.66, 0.18, 0.11], "images_cell_moment_muB": [1.0, 1.0, 3.0, 1.0, 2.0]}, {"minimum_eV": 0.11, "height_A": 0.08, "nearest_neighbours_A": {"S": [2.56, 2.6, 2.64, 2.67, 2.81], "Ti": [3.32, 3.51, 3.52, 3.54, 3.63]}}, {"hop": "climbed", "top_eV": 0.64, "images_height_A": [0.08, 0.35, 0.61, 0.45, 0.09], "images_eV": [0.11, 0.65, 0.38, 0.43, 0.4], "images_cell_moment_muB": [2.0, 3.0, 3.0, 3.0, 3.0]}, {"minimum_eV": 0.4, "height_A": 0.09, "nearest_neighbours_A": {"S": [2.65, 2.65, 2.65, 2.82, 2.97, 2.99], "Ti": [3.04, 3.36, 3.43, 3.65]}}, {"hop": "climbed", "top_eV": 1.01, "images_height_A": [0.09, -0.1, -1.08, -1.47, -1.59, -1.67], "images_eV": [0.4, 0.71, 1.01, 0.71, 0.22, -0.03], "images_cell_moment_muB": [3.0, 3.0, 3.0, 5.0, 5.0, 5.0]}, {"minimum_eV": -0.03, "height_A": -1.67, "nearest_neighbours_A": {"S": [2.52, 2.6, 2.69, 2.72], "Ti": [3.41, 3.58, 3.65]}}, {"hop": "climbed", "top_eV": 0.16, "images_height_A": [-1.67, -1.66, -1.66, -1.66, -1.69], "images_eV": [-0.03, 0.03, 0.15, 0.03, 0.01], "images_cell_moment_muB": [5.0, 5.0, 5.0, 5.0, 5.0]}, {"minimum_eV": 0.0, "height_A": -1.69, "nearest_neighbours_A": {"S": [2.63, 2.63, 2.68, 2.82, 3.02], "Ti": [3.06, 3.56, 3.57]}}], "crosses_this_far_from_the_axis_A": 1.5}, "structures": {"about": "Cartesian positions in Å, from r²SCAN+rVV10, of the guest and of 24 of the sheet's atoms about its way.", "cell": [[13.645, 0.0, 0.0], [-6.822, 11.817, 0.0], [0.0, 0.0, 17.0]], "empty": ["Ti -1.10 1.92 0.00", "Ti -2.64 4.57 0.00", "S -0.89 3.58 1.48", "S -2.65 2.56 -1.48", "Ti 1.10 -1.92 0.00", "S 2.65 -2.56 1.48", "S 0.89 -3.58 -1.48", "Ti 2.85 1.65 -0.14", "S 4.23 0.52 1.38", "S 2.38 -0.47 -1.25", "Ti 0.89 4.48 -0.01", "S 2.57 3.41 1.38", "S 0.79 2.30 -1.25", "S -0.85 5.42 -1.43", "Ti 4.32 -1.47 -0.01", "S -4.38 -2.52 1.50", "Ti -4.32 1.47 0.01", "S -2.38 0.47 1.25", "S -4.23 -0.52 -1.38", "S -4.27 3.44 1.43", "Ti -0.89 -4.48 0.01", "Ti -2.85 -1.65 0.14", "S -0.79 -2.30 1.25", "S -2.57 -3.41 -1.38"], "landing_from_above": ["Y 0.08 0.96 1.80", "Ti -1.27 2.36 -0.56", "Ti -2.82 4.54 0.16", "S -1.00 3.40 1.63", "S -3.06 2.65 -1.85", "Ti 1.20 -1.63 -0.40", "S 2.60 -2.33 1.24", "S 0.90 -3.51 -1.57", "Ti 2.92 1.33 -0.33", "S 4.30 0.43 1.24", "S 2.87 -0.61 -1.77", "Ti 0.90 4.57 0.56", "S 2.20 2.79 1.49", "S 0.51 0.81 -0.79", "S -0.71 4.70 -1.18", "Ti 4.43 -1.53 -0.21", "S -4.29 -2.38 1.57", "Ti -4.34 1.58 -0.17", "S -2.43 0.74 1.02", "S -4.22 -0.53 -1.43", "S -4.39 3.40 1.46", "Ti -0.81 -4.31 0.07", "Ti -2.80 -1.54 0.14", "S -0.62 -1.92 1.18", "S -2.58 -3.36 -1.29"], "deepest_minimum": ["Y -0.52 0.64 -1.71", "Ti -2.09 2.10 0.95", "Ti -2.50 4.63 -0.09", "S -0.77 3.76 1.51", "S -2.49 2.45 -1.35", "Ti 0.83 -1.87 0.45", "S 2.65 -2.50 1.58", "S 0.76 -3.44 -1.18", "Ti 2.71 1.72 -0.40", "S 4.08 0.55 1.18", "S 1.91 -0.45 -1.21", "Ti 0.92 4.60 -0.13", "S 2.48 3.36 1.22", "S 0.93 2.70 -1.71", "S -0.85 5.49 -1.53", "Ti 4.38 -1.49 -0.01", "S -4.39 -2.51 1.57", "Ti -4.63 1.49 -0.40", "S -0.93 0.01 0.79", "S -3.89 -0.56 -1.27", "S -4.15 3.20 1.30", "Ti -0.83 -4.64 0.27", "Ti -2.63 -1.83 0.36", "S -0.91 -2.77 1.80", "S -2.45 -3.44 -1.22"], "top_of_the_path": ["Y -0.84 0.52 -0.83", "Ti -2.33 2.43 1.45", "Ti -2.38 4.75 0.03", "S -0.65 3.86 1.68", "S -2.50 2.50 -0.92", "Ti 1.19 -2.13 0.00", "S 2.78 -2.58 1.46", "S 0.97 -3.69 -1.58", "Ti 2.73 1.75 -0.31", "S 4.10 0.49 1.16", "S 1.75 -0.35 -1.26", "Ti 0.92 4.52 -0.04", "S 2.60 3.40 1.29", "S 0.77 2.53 -1.41", "S -0.77 5.44 -1.50", "Ti 4.50 -1.56 -0.02", "S -4.44 -2.62 1.50", "Ti -4.51 1.37 0.01", "S -2.40 0.20 1.48", "S -3.99 -0.50 -1.39", "S -4.34 3.43 1.55", "Ti -0.81 -4.61 -0.08", "Ti -2.86 -1.83 0.20", "S -0.74 -2.29 1.15", "S -2.51 -3.42 -1.45"]}, "run_times": ["relaxation with r²SCAN+rVV10 in our DFT code (3 atoms): 6 s on 8 vCPUs (AMD EPYC).", "starting structures, relaxed by the learned potential PET-MAD-S 1.6 (46 atoms): 52 s on 4 vCPUs (AMD EPYC).", "r²SCAN+rVV10 relaxations in our DFT code, with searches for lower electronic states, 26 runs (46 to 47 atoms): 158 to 1,514 s each on 16 vCPUs (AMD EPYC, Intel Xeon).", "a search for resting places and paths, by the learned potential PET-MAD-S 1.6 (47 atoms): 810 s on 8 vCPUs (AMD EPYC).", "r²SCAN+rVV10 climbing elastic band in our DFT code, with a search for lower electronic states at its top, 7 runs (47 atoms): 466 to 2,774 s each on 16 vCPUs (AMD EPYC, Intel Xeon).", "single points in our DFT code, with searches for lower electronic states, by r²SCAN+rVV10, rev-vdW-DF2, RPBE, 6 runs (1 to 47 atoms): 85 to 1,488 s each on 16 vCPUs (AMD EPYC, AMD EPYC 9755, Intel Xeon 6975P-C).", "HSE06+rVV10 single point in our DFT code, started from r²SCAN+rVV10's, with searches for lower electronic states, 4 runs (1 to 47 atoms): 18 to 88 s each on one H100.", "single points in our DFT code, with searches for lower electronic states, by r²SCAN+rVV10 (46 atoms): 252 s on 16 vCPUs (Intel Xeon).", "HSE06+rVV10 single point in our DFT code, started from r²SCAN+rVV10's, with searches for lower electronic states (46 atoms): 56 s on one H200.", "r²SCAN+rVV10 relaxation of the solid metal in our DFT code (2 atoms): 81 s on 8 vCPUs (AMD EPYC 9755)."]}